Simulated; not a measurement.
{"formula": "Na2ScF5", "space_group": "Cmcm", "property": "spin–orbit splittings at the band edges", "method": {"name": "r²SCAN with spin–orbit coupling", "program": "dft", "known_error": "In our tests on 11 semiconductors with no atom heavier than tellurium, r²SCAN's split-off energies were typically 5% under the measured ones (in Carrier and Wei, arXiv:cond-mat/0403409), while its gaps are usually too narrow, and its spin splittings have had only one test against measurement (Sakano et al., arXiv:1205.3005)."}, "notes": ["The bands, and so the gap, were made self-consistent with spin–orbit coupling, with no atom moved.", "The crystal has an inversion, which with time reversal keeps every level twofold, so no band's spins are split.", "Coordinates of k are in the reciprocal axes of the conventional cell.", "The remaining notes are on the crystal's structure and ground state.", "The gap of a halide in r²SCAN is typically 25 to 35% too narrow, by our tests."], "structure": {"cell": {"a": 4.063, "b": 11.255, "c": 10.888}, "sites": [["Na", "8f", 0, 0.14, 0.0602], ["Sc", "4c", 0, 0.8297, 0.25], ["F", "4c", 0, 0.2989, 0.25], ["F", "8f", 0, 0.0457, 0.6234], ["F", "8f", 0, 0.2853, 0.6051]], "relaxed_in": "r²SCAN", "starting_structure": "a calculated one from the Alexandria database"}, "values": {"r²SCAN_gap_without_the_coupling_eV": 7.36, "r²SCAN_gap_with_the_coupling_eV": 7.36, "valence_top_at": "Γ", "conduction_bottom_at": "near k = (0, 0.83, 0)", "valence_spin_splitting_meV": 0, "valence_spin_splitting_coefficient_α_eV_Å": 0, "conduction_spin_splitting_meV": 0, "conduction_spin_splitting_coefficient_α_eV_Å": 0}, "ground_state": {"method": "r²SCAN", "program": "dft", "energy_above_hull_meV_per_atom": 29, "magnetic_order": "none"}, "notes_on_the_results": {"notes": ["Without the coupling, neither edge is a threefold level that lies clear of the other bands, so no split-off energy is given."]}, "run_times": {"this_property": ["r²SCAN+SOC single point with band energies (16 atoms, 48 k-points, with a search for the band edges over many further k-points): 15 s on 16 vCPUs (Intel Xeon)."]}}